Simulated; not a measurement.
{"formula": "Sc2TiRh3", "space_group": "P4/mmm", "property": "relaxed structure and formation energy", "method": {"name": "r²SCAN", "program": "dft", "known_error": "On alloys and other crystals with few anions or none in our tests, it missed measured formation enthalpies by 0.05 eV per atom and volumes by 1.5% on average. Its competing phases and elements may have used any of our builds. Put on one zero, their energies agreed within 0.13 meV per atom in nine of ten, but about one magnetic run in fifty ended in another state."}, "notes": ["A learned potential took the relaxation's first steps, and DFT finished it. No distortion of lower symmetry was looked for, except any that an order of spins or orbitals brings, so the crystal may be unstable against one.", "The hull is built from a list of measured and predicted phases of these elements, in the same method. Most of those were relaxed by a learned potential and then loosely by DFT, which in a few left the potential's cell as it was.", "In our tests the cohesive energies of 22 transition metals missed by 0.4 eV per atom on average, and a compound carries its elements' errors in proportion.", "The states at the Fermi level are averaged over about 0.1 eV.", "A label such as Rh1 counts that element's sites, in the structure's order.", "The formation energy is relative to hcp Sc (ferromagnetic in r²SCAN, unlike the real metal; the moments lower that metal by about 40 meV per Sc atom), ω-Ti (lower in r²SCAN than its usual form) and fcc Rh.", "Our list of phases has no other structure of this formula, so none was compared."], "structure": {"cell": {"a": 3.122, "c": 9.85}, "sites": [["Sc", "2g", 0, 0, 0.3319], ["Ti", "1a", 0, 0, 0], ["Rh", "1d", 0.5, 0.5, 0.5], ["Rh", "2h", 0.5, 0.5, 0.1515]], "relaxed_in": "r²SCAN", "before_relaxation": {"source": "a calculated one from the Alexandria database", "space_group": "P4/mmm", "cell": {"a": 3.197, "c": 9.535}, "sites": [["Sc", "2g", 0, 0, 0.3307], ["Ti", "1a", 0, 0, 0], ["Rh", "1d", 0.5, 0.5, 0.5], ["Rh", "2h", 0.5, 0.5, 0.1544]]}}, "values": {"formation_energy_eV_per_atom": -0.97, "energy_above_hull_meV_per_atom": 18, "cohesive_energy_eV_per_atom": 5.81, "band_gap_eV": 0.0, "states_at_fermi_level_per_eV_per_atom": 0.66, "unenhanced_sommerfeld_coefficient_mJ_per_K2_per_mol_of_atoms": 1.55, "density_g_per_cm3": 7.72, "volume_Å3_per_atom": 16.0, "magnetic_order": "none", "dimensions_of_bonding": 3, "is_polar": false, "nearest_neighbours_Å": {"Ti–Rh": 2.67, "Sc–Rh": 2.76}, "neighbours": {"Sc": "8 Rh (4 at 2.76 and 4 at 2.83 Å), 5 Sc (4 at 3.12 and 1 at 3.31 Å) and 1 Ti at 3.27 Å", "Ti": "8 Rh at 2.67 Å, 4 Ti at 3.12 Å and 2 Sc at 3.27 Å", "Rh1": "8 Sc at 2.76 Å and 4 Rh at 3.12 Å", "Rh2": "4 Ti at 2.67 Å, 4 Sc at 2.83 Å and 5 Rh (1 at 2.99 and 4 at 3.12 Å)"}, "lowest_mixture_of_other_formulas": [{"formula": "ScRh", "space_group": "Pm-3m", "share_of_atoms": 0.667, "formation_energy_eV_per_atom": -1.075, "structure_is_from": "the Materials Project"}, {"formula": "TiRh", "space_group": "Cmcm", "share_of_atoms": 0.333, "formation_energy_eV_per_atom": -0.814, "structure_is_by_analogy": true}], "energy_above_that_mixture_meV_per_atom": 18}, "notes_on_the_results": {"notes": ["No lower state came from starting with parallel or opposed spins."]}, "run_times": {"relaxation_and_ground_state": ["The learned potential PET-MAD, first guess at the structure, which DFT may not use (6 atoms): 14 s on 4 vCPUs (AMD EPYC).", "r²SCAN single point, 12 runs: from 5 s (6 atoms, 324 k-points, light settings) to 27 s (12 atoms, 200 k-points, spin-polarised, light settings) on 4 vCPUs (AMD EPYC), summing to 2.6 min.", "r²SCAN relaxation (6 atoms, 392 k-points, 5 steps): 13 s on 4 vCPUs (AMD EPYC).", "r²SCAN relaxation (6 atoms, 968 k-points, 6 steps): 10 s on 16 vCPUs (AMD EPYC).", "r²SCAN single point with band energies (6 atoms, 486 k-points, bands at 234 k-points): 19 s on 4 vCPUs (AMD EPYC).", "Together these used 16 vCPU-minutes."]}}